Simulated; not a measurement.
{"formula": "MgZnMnO4", "space_group": "Imma", "property": "magnetic ground state among collinear orders", "method": {"name": "r²SCAN+U (U = 1.7 eV on Mn)", "program": "dft", "known_error": "On oxides and halides with a U in our tests, it told rightly whether a magnet has a net moment or is an antiferromagnet in 158 of 184, missed measured ordered moments by 0.3 μB on average, and gave an order to 10 of 11 that really have none. Its competing phases and elements may have used one too. Put on one zero, their energies agreed within 0.13 meV per atom in nine of ten, but about one magnetic run in fifty ended in another state."}, "notes": ["The moments are spins alone, and a site's is that within a sphere whose radius is about 0.4 of its atom's shortest bond.", "A label such as O1 counts that element's sites, in the structure's order.", "In our tests on oxides, the gap in r²SCAN with a U missed measured ones by 0.5 eV on average, and was about as often too wide as too narrow."], "caution": "Some of these results are doubtful; see the notes after them.", "values": {"magnetic_order": "antiferromagnetic", "kind_of_order_is_decided_in_this_method": true, "net_moment_μB_per_formula_unit": 0.0, "site_moments_μB": {"Mn": [2.63, -2.63], "O1": [0.04, -0.04]}, "list_of_orders": [{"order": "the ground state's order (spins opposed in none of the Mn–Mn pairs at 2.92 Å, all at 5.10 Å, none at 5.84 Å and all at 5.88 Å)", "energy_meV_per_magnetic_atom": -3.5}, {"order": "spins opposed in none of the Mn–Mn pairs at 2.92 Å, half at 5.10 Å, half at 5.84 Å and half at 5.88 Å", "energy_meV_per_magnetic_atom": -2.0}, {"order": "parallel spins", "energy_meV_per_magnetic_atom": 0}, {"order": "spins opposed in half of the Mn–Mn pairs at 2.92 Å, half at 5.10 Å, all at 5.84 Å and half at 5.88 Å", "energy_meV_per_magnetic_atom": 5.4}, {"order": "spins opposed in all of the Mn–Mn pairs at 2.92 Å, half at 5.10 Å, half at 5.84 Å and half at 5.88 Å", "energy_meV_per_magnetic_atom": 16.7}]}, "structure": {"cell": {"a": 5.843, "b": 5.84, "c": 8.369}, "sites": [["Mg", "4a", 0, 0, 0], ["Zn", "4e", 0, 0.25, 0.6084], ["Mn", "4c", 0.25, 0.25, 0.25], ["O", "8h", 0, 0.0298, 0.2486], ["O", "8i", 0.2342, 0.25, 0.0254]], "relaxed_in": "r²SCAN+U (U = 1.7 eV on Mn)", "starting_structure": "a guess, made by putting other elements into another crystal's structure, and relaxing or resizing it with learned potentials"}, "ground_state": {"method": "r²SCAN+U", "program": "dft", "energy_above_hull_meV_per_atom": 0}, "notes_on_the_results": {"notes": ["By their coarse meshes of k-points, the list's energies can be several meV off.", "Spins are parallel out to 2.92 Å, and opposed in all of the Mn–Mn pairs at 5.10 Å and in none at 5.84 Å. The spins form alternating (001) layers, 4.2 Å apart.", "This is the lowest state found from nine collinear starts. The list's distances and energies, per Mn, are from rougher runs with fewer k-points, on the structure relaxed from parallel spins. With the full k-points, and relaxed only where that promised a gain, this state lies 3.5 meV per Mn below parallel spins. Relaxing this order promised next to no gain, so its structure is the one to which the parallel start relaxed. The list leaves out further states, from +6.0 up."]}}